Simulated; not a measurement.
{"formula": "Ca2MnIr2", "space_group": "Immm", "property": "magnetocrystalline anisotropy and orbital moments", "method": {"name": "r²SCAN with spin–orbit coupling, in the projected form, by second variation, summed by tetrahedra, without the spins' canting", "program": "dft", "known_error": "On 20 ferromagnetic metals in our tests, given their measured structures and orders, it had the measured easy direction for 16 and the anisotropy constant within a factor of two for 10, but another order can reverse its sign. r²SCAN has no unique form for spins that can tilt. On 60 random magnets with small cells, in the DFT code but with smearing, older PAW data and coarser k-meshes, the spin–orbit part in its multicollinear form, which we trust less, differed from the projected form's by a median of 21%, and had the other sign for 6."}, "notes": ["With so heavy an element, second variation can be a third off a self-consistent result.", "The anisotropy is for 0 K, and includes the dipolar energy. We haven't tested the orbital moments against measurements.", "The remaining notes are on the crystal's structure and ground state.", "r²SCAN can give a metal moments that are too large, or that the real one lacks, and can choose the wrong order."], "values": {"anisotropy_constant_MJ_per_m3": 5.03, "anisotropy_energy_meV_per_magnetic_atom": 3.2, "easy_axis": "c", "hard_axis": "[0.02 1 0]", "direction_is_clear_of_the_k_point_error": true, "orbital_moments_μB": {"spins along c": {"Mn": 0.055, "Ir": 0.036}, "spins along [1 −0.01 0]": {"Mn": 0.022, "Ir": 0.081}}}, "structure": {"cell": {"a": 4.237, "b": 5.432, "c": 8.996}, "sites": [["Ca", "4i", 0, 0, 0.3006], ["Mn", "2b", 0, 0.5, 0.5], ["Ir", "4g", 0, 0.2648, 0]], "relaxed_in": "r²SCAN", "starting_structure": "a calculated one from the Alexandria database"}, "ground_state": {"method": "r²SCAN", "program": "dft", "energy_above_hull_meV_per_atom": 0, "magnetic_order": "ferrimagnetic"}, "notes_on_the_results": {"notes": ["In the calculated order, spins are opposed in all of the Mn–Mn pairs at 4.24 Å and in all at 5.43 Å. The real crystal's pattern can be another.", "Spin–orbit coupling is added to the collinear state by second variation. In r²SCAN the spin moments within atomic spheres are Mn ±3.80, Ir 0.20 μB.", "The easiest direction is c. Spins along [1 −0.01 0] cost 3.25 meV per magnetic atom more, and along [0.02 1 0], the hardest, 4.22. The barrier between the first two is K = 5.03 MJ/m³, to within about 0.08 from the k-points and how they are summed. The order has less symmetry than the crystal, and these directions are for one of its domains.", "In meV per magnetic atom, the energy along [1 −0.01 0] less that along c is made of +3.16 from spin–orbit coupling in second variation with smearing, +0.05 from removing the smearing and +0.03 from the dipolar fields between the atoms (without a sample's shape). Half the change in each element's spin–orbit energy is Ca −0.01, Mn +0.13, Ir +2.69. That splits what two elements cause together equally between them, and would add up to the first part if second order were exact.", "Orbital moments are means over a site's atoms, projected on orthogonalised (Löwdin) atomic orbitals, in second variation, and positive where parallel to the atom's spin.", "The dipolar part is summed over the spin density of the run without spin–orbit coupling. It leaves out each atom's field on itself, taking an atom to be all the points that lie nearest to it. With touching spheres as the atoms, it would be +0.05 meV per magnetic atom, in place of +0.03.", "In its projected form, r²SCAN sees the spin density only along the direction that is being tested, so a tilt of the spins away from that direction has no exchange field. Symmetry lets the spins cant when they lie along some of these directions. The projected form leaves out the energy of that canting, which can exceed the whole anisotropy, and reverse its sign.", "The finest k-mesh has 1,728 points. The directions' energies are summed on it by tetrahedra, which have no smearing but converge more slowly with the k-mesh. The density, the spin and orbital moments and the elements' shares have a Gaussian smearing of 0.1 eV. The PAW data and the cutoff, of 627 eV, are the defaults of the DFT code."]}, "run_times": {"this_property": ["r²SCAN single point (10 atoms, 216 k-points, spin-polarised): 37 s on 8 vCPUs (Intel Xeon).", "NumPy and SciPy, dipolar sum over the spin density: 5 s on 8 vCPUs (Intel Xeon).", "r²SCAN single point with force-theorem magnetic anisotropy, continued from the converged state (10 atoms, 216 k-points, 1,728-point k-mesh for the non-self-consistent bands, spin-polarised): 5.1 min on 8 vCPUs (Intel Xeon).", "Together these used 46 vCPU-minutes."]}}